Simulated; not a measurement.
{"formula": "Y6Ge2PSe3", "space_group": "C2/m", "property": "orbital make-up of the electronic states", "method": {"name": "r²SCAN, with Löwdin's projections of the states", "program": "our DFT code", "known_error": "In our tests on 61 crystals, our DFT code and VASP agreed within 0.05 eV on a centre and 1 point on a share nine times in ten, but another choice of orbitals often changes a share by 10 to 60% of itself, and typically moves a centre by 0.1 eV, or by 0.3 for an early metal's d and 0.7 for a metal's p."}, "notes": ["Our DFT code projects the states on free atoms' orbitals, made orthogonal by Löwdin's method, and our own script averages over energy, so counts and shares are approximate.", "A shell's centre is the mean energy of the middle 80% of its filled states, over all its element's atoms, and its marks are the means around their 10% and 90% points. Its count includes its share of the bonds, so a formally empty shell has one too.", "Energies are from the Fermi level, and states are counted down to −17 eV. A shell may have gaps between its marks, so its centre is a mean and needn't be a level. Weight in a distant band can pull a mark far out, and the centre too.", "Densities of states are of both spins, and are converged to about 5%, except beside narrow peaks and in dips. Those at the Fermi level are averaged over about 0.1 eV, so beside a steep edge they take in its tail.", "The rest of the states lies in shells that aren't named, such as most elements' outer s, or in no orbital, as between the atoms. Most metals' empty p shells aren't projected on, so their neighbours' counts and shares take in part of that weight.", "The d shell of Y is wide enough to take in part of the neighbours' states, so its weight in the filled states and at the Fermi level can be too high.", "These states are calculated without spin–orbit coupling, which would split Se 4p."], "values": {"filled_shells": {"Y 4d": {"electrons_per_atom": 2.0, "centre_eV": null, "lower_mark_eV": null, "upper_mark_eV": -0.9}, "Ge 4s": {"electrons_per_atom": 1.3, "centre_eV": -8.25, "lower_mark_eV": -8.6, "upper_mark_eV": -7.2}, "Ge 4p": {"electrons_per_atom": 3.3, "centre_eV": -1.76, "lower_mark_eV": -3.2, "upper_mark_eV": -1.0}, "P 3p": {"electrons_per_atom": 4.0, "centre_eV": -3.17, "lower_mark_eV": -4.3, "upper_mark_eV": -2.3}, "Se 4p": {"electrons_per_atom": 4.7, "centre_eV": -4.48, "lower_mark_eV": -5.4, "upper_mark_eV": -3.2}}, "states_at_the_fermi_level_per_eV_per_atom": 0.18, "mean_states_per_eV_per_atom_in_ranges_from_the_fermi_level": {"−1.5 to 0 eV": 0.31, "−0.3 to 0 eV": 0.16, "0 to 0.3 eV": 0.24, "0 to 1.5 eV": 0.37}, "shares_at_the_fermi_level_percent": {"Y 4d": 79, "Ge 4p": 9, "Se 4p": 6, "P 3p": 2, "the rest": 4}, "states_at_the_fermi_level_per_eV_per_atom_of_its_element": {"Y 4d": 0.28, "Ge 4s": 0.001, "Ge 4p": 0.09, "P 3p": 0.041, "Se 4p": 0.04}}, "structure": {"cell": {"a": 17.952, "b": 4.1, "c": 8.236, "beta": 103.63}, "sites": [["Y", "4i", 0.1623, 0, 0.091], ["Y", "4i", 0.1696, 0, 0.5751], ["Y", "4i", 0.4958, 0, 0.7607], ["Ge", "4i", 0.334, 0, 0.6686], ["P", "2a", 0, 0, 0], ["Se", "2c", 0, 0, 0.5], ["Se", "4i", 0.3344, 0, 0.166]], "relaxed_in": "r²SCAN", "starting_structure": "a calculated one from the Alexandria database"}, "ground_state": {"method": "r²SCAN", "program": "our DFT code", "energy_above_hull_meV_per_atom": 1, "magnetic_order": "none"}, "notes_on_the_results": {"notes": ["Part of Y 4d lies far down, among the s bands, which pull its lower mark down to −8.9 eV, and can pull its centre too, which comes out at −3.20 eV, so neither is given as a value.", "Within 1.5 eV of the Fermi level the density of states, per eV and atom and averaged over about 0.1 eV, is highest (0.81) at the lower end of that range. Within 1.5 eV of the Fermi level it is lowest (0.087) at −0.55 eV."]}, "run_times": {"this_property": ["Our DFT code, r²SCAN single point with density of states (12 atoms, 405 k-points, 2,312-point k-mesh for the density of states): 65 s on 16 vCPUs (AMD EPYC)."]}}